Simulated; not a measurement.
{"formula": "BiGaZrO5", "space_group": "C2/c", "property": "spin–orbit splittings at the band edges", "method": {"name": "r²SCAN with spin–orbit coupling", "program": "dft", "known_error": "In our tests on 11 semiconductors with no atom heavier than tellurium, r²SCAN's split-off energies were typically 5% under the measured ones (in Carrier and Wei, arXiv:cond-mat/0403409), while its gaps are usually too narrow, and its spin splittings have had only one test against measurement (Sakano et al., arXiv:1205.3005)."}, "notes": ["The bands, and so the gap, were made self-consistent with spin–orbit coupling, with no atom moved.", "The crystal has an inversion, which with time reversal keeps every level twofold, so no band's spins are split.", "Coordinates of k are in the reciprocal axes of the conventional cell.", "The remaining notes are on the crystal's structure and ground state.", "With spin–orbit coupling a gap in r²SCAN is usually too narrow, so it needn't be nearer the real one than the gap without."], "structure": {"cell": {"a": 6.82, "b": 9.336, "c": 7.478, "beta": 112.98}, "sites": [["Bi", "4e", 0, 0.3283, 0.25], ["Ga", "4e", 0, 0.6777, 0.25], ["Zr", "4a", 0, 0, 0], ["O", "4e", 0, 0.0904, 0.25], ["O", "8f", 0.1177, 0.2073, 0.6164], ["O", "8f", 0.1832, 0.4445, 0.9289]], "relaxed_in": "r²SCAN", "starting_structure": "a calculated one from the Alexandria database"}, "values": {"r²SCAN_gap_without_the_coupling_eV": 2.42, "r²SCAN_gap_with_the_coupling_eV": 2.07, "valence_top_at": "Γ", "conduction_bottom_at": "near k = (0.24, 0, −0.28)", "valence_spin_splitting_meV": 0, "valence_spin_splitting_coefficient_α_eV_Å": 0, "conduction_spin_splitting_meV": 0, "conduction_spin_splitting_coefficient_α_eV_Å": 0}, "ground_state": {"method": "r²SCAN", "program": "dft", "energy_above_hull_meV_per_atom": 95, "magnetic_order": "none"}, "notes_on_the_results": {"notes": ["Without the coupling, neither edge is a threefold level that lies clear of the other bands, so no split-off energy is given.", "The remaining notes are on the crystal's structure and ground state.", "Without spin–orbit coupling, a wide gap in r²SCAN of an oxide of Bi is typically within about 10% of the measured edge of absorption."]}, "run_times": {"this_property": ["r²SCAN+SOC single point with band energies (16 atoms, 45 k-points, with a search for the band edges over many further k-points): 19 s on 16 vCPUs (AMD EPYC)."]}}